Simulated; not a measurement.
{"formula": "Rb2NaLi2ReO6", "space_group": "C2/m", "property": "Bader charges", "method": {"name": "r²SCAN, with Bader's analysis of the density", "program": "our DFT code", "known_error": "In our tests on over 100 crystals, our DFT code's and VASP's mean charges of an element differed by 0.01 e in the median, and by about 0.3 e at most, in perchlorates, where our DFT code's match a calculation with all the electrons."}, "notes": ["A Bader charge is not an oxidation state: in a salt it's usually smaller, and in an alloy it also counts how the atoms share the space.", "Our own script averages the atoms' charges, and gives any maximum of the density on a bond between two like atoms of a non-metal or metalloid to those atoms.", "The values leave out spin–orbit coupling.", "The remaining notes are on the crystal's structure and ground state.", "The gap in r²SCAN is typically 20 to 30% too narrow, by our tests."], "structure": {"cell": {"a": 6.006, "b": 12.346, "c": 5.06, "beta": 108.6}, "sites": [["Rb", "4g", 0, 0.1827, 0], ["Na", "2c", 0, 0, 0.5], ["Li", "4h", 0, 0.4064, 0.5], ["Re", "2b", 0, 0.5, 0], ["O", "4i", 0.2926, 0, 0.2125], ["O", "8j", 0.1759, 0.3917, 0.2411]], "relaxed_in": "r²SCAN", "starting_structure": "a calculated one from the Open Quantum Materials Database"}, "values": {"mean_charges_e": {"Rb": 0.85, "Na": 0.89, "Li": 0.89, "Re": 3.08, "O": -1.24}, "mean_basin_volumes_Å3": {"Rb": 25.4, "Na": 8.6, "Li": 3.4, "Re": 8.7, "O": 16.8}}, "ground_state": {"method": "r²SCAN", "program": "our DFT code", "energy_above_hull_meV_per_atom": 64, "magnetic_order": "none"}, "run_times": {"this_property": ["Our DFT code, r²SCAN single point with Bader charges (12 atoms, 252 k-points): 21 s on 4 vCPUs (Intel Xeon)."]}}